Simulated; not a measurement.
{"formula": "Pb5S2I6", "space_group": "C2/m", "property": "relaxed structure and formation energy", "method": {"name": "r²SCAN+rVV10", "program": "dft", "known_error": "On compounds with a large volume per atom in our tests, it missed measured formation enthalpies by 0.06 eV per atom and volumes by 1.7% on average. Its competing phases and elements may have used any of our builds. Put on one zero, their energies agreed within 0.13 meV per atom in nine of ten, but about one magnetic run in fifty ended in another state."}, "notes": ["A learned potential took the relaxation's first steps, and DFT finished it. No distortion of lower symmetry was looked for, except any that an order of spins or orbitals brings, so the crystal may be unstable against one.", "The values with spin–orbit coupling rest on a further run, with no atom moved. All the others leave it out. In our tests on four compounds of Pb, formation energies lay 0.12 eV per atom below measured enthalpies on average without the coupling, and 0.03 below with it.", "The hull is built from a list of measured and predicted phases of these elements, in the same method. Most of those were relaxed by a learned potential and then loosely by DFT, which in a few left the potential's cell as it was.", "Without spin–orbit coupling, which lowers free atoms of Tl, Pb, Bi and Po, the cohesive energy is too high.", "A label such as Pb1 counts that element's sites, in the structure's order.", "The formation energy is relative to fcc Pb, orthorhombic S₈ and solid I₂.", "Our list of phases has no other structure of this formula, so none was compared.", "Without spin–orbit coupling, the gap in r²SCAN+rVV10 of a halide of Tl or Pb is typically about 10% too narrow.", "With spin–orbit coupling a gap in r²SCAN+rVV10 is usually too narrow, so it needn't be nearer the real one than the gap without."], "values": {"formation_energy_eV_per_atom": -0.719, "energy_above_hull_meV_per_atom": 0, "cohesive_energy_eV_per_atom": 3.06, "band_gap_eV": 2.09, "gap_is_direct": true, "least_direct_gap_eV": 2.09, "density_g_per_cm3": 6.65, "volume_Å3_per_atom": 35.74, "magnetic_order": "none", "formation_energy_with_spin_orbit_eV_per_atom": -0.625, "band_gap_with_spin_orbit_eV": 1.58, "least_direct_gap_with_spin_orbit_eV": 1.63, "dimensions_of_bonding": 3, "is_polar": false, "nearest_neighbours_Å": {"Pb–S": 2.72, "Pb–I": 3.2}, "neighbours": {"Pb1": "6 I (4 at 3.20 and 2 at 3.23 Å) [PbI₆ octahedron]", "Pb2": "3 S (1 at 2.73 and 2 at 2.79 Å) and 5 I (2 at 3.62, 1 at 3.79 and 2 at 3.81 Å)", "Pb3": "1 S at 2.72 Å and 6 I (2 at 3.24, 2 at 3.33 and 2 at 3.69 Å)", "S": "4 Pb (1 at 2.72, 1 at 2.73 and 2 at 2.79 Å)", "I1": "4 Pb (1 at 3.23, 2 at 3.24 and 1 at 3.79 Å)", "I2": "4 Pb (2 at 3.20 and 2 at 3.69 Å, the nearest two 88° apart)", "I3": "6 Pb (2 at 3.33, 2 at 3.62 and 2 at 3.81 Å)"}, "shortest_distances_of_other_pairs_Å": {"Pb–Pb": 3.95}, "lowest_mixture_of_other_formulas": [{"formula": "Pb3SI4", "space_group": "P2_1/m", "share_of_atoms": 0.923, "formation_energy_eV_per_atom": -0.72, "structure_is_by_analogy": true}, {"formula": "PbS", "space_group": "Fm-3m", "share_of_atoms": 0.077, "formation_energy_eV_per_atom": -0.671, "structure_is_from": "the Materials Project"}], "energy_above_that_mixture_meV_per_atom": -2}, "measured": ["Measured at an unlisted temperature: a = 14.338 Å, b = 4.437 Å, c = 14.552 Å and β = 98.04° (Zeitschrift für Naturforschung B 25, 223, 1970; COD 7222854). The relaxed volume is 1.4% larger. In the measured cell, the relaxed fractional coordinates put every atom within 0.02 Å of its measured place.", "Measured: band gap 1.73 eV (diffuse reflectance).", "Measured: density 6.76 g/cm³ (monoclinic, calculated from X-ray cell).", "Measured: density 6.61 g/cm³ (monoclinic, directly measured density).", "Measured: density 6.743 g/cm³ (monoclinic, calculated from lattice parameters, X-ray).", "Measured: optical gap 2.0 eV (approximate value, reflection spectra).", "Measured: optical gap 2.0 eV (single crystal, 298 K, approximate value, reflectance).", "Measured: volume 35.26 Å³/atom (diffraction)."], "structure": {"cell": {"a": 14.4, "b": 4.451, "c": 14.642, "beta": 98.04}, "sites": [["Pb", "2a", 0, 0, 0], ["Pb", "4i", 0.127, 0, 0.4637], ["Pb", "4i", 0.216, 0, 0.7606], ["S", "4i", 0.281, 0, 0.5951], ["I", "4i", 0.1193, 0, 0.2036], ["I", "4i", 0.3633, 0, 0.0645], ["I", "4i", 0.4268, 0, 0.3557]], "relaxed_in": "r²SCAN+rVV10", "before_relaxation": {"source": "a measured one from the Crystallography Open Database", "space_group": "C2/m", "cell": {"a": 14.338, "b": 4.437, "c": 14.552, "beta": 98.04}, "sites": [["Pb", "2a", 0, 0, 0], ["Pb", "4i", 0.1266, 0, 0.4633], ["Pb", "4i", 0.2164, 0, 0.7606], ["S", "4i", 0.2803, 0, 0.5943], ["I", "4i", 0.1185, 0, 0.2043], ["I", "4i", 0.3637, 0, 0.064], ["I", "4i", 0.4266, 0, 0.3565]]}}, "notes_on_the_results": {"notes": ["Through its 6 I, Pb1 shares edges with 4 Pb, and corners with 10 Pb (Pb–I–Pb 116 to 152°). Through its 3 S and 5 I, Pb2 shares faces with 4 Pb, edges with 7 Pb, and corners with 5 Pb. Through its 1 S and 6 I, Pb3 shares faces with 3 Pb, edges with 4 Pb, and corners with 8 Pb.", "No moments survive from a start with parallel spins.", "The band gap is direct, at the zone-boundary point k = (1, 0, 0). Here k is in the reciprocal axes of the conventional cell."]}, "run_times": {"relaxation_and_ground_state": ["r²SCAN+rVV10 single point, 2 runs (13 atoms): 9 s (15 k-points) and 35 s (25 k-points, spin-polarised) on 4 vCPUs (Intel Xeon).", "r²SCAN+rVV10 relaxation, 2 runs (13 atoms): 7 s (80 k-points, 2 steps) and 31 s (25 k-points, 8 steps) on 16 vCPUs.", "r²SCAN+rVV10 single point with band energies (13 atoms, 24 k-points, bands at 63 k-points): 8 s on 16 vCPUs (AMD EPYC).", "r²SCAN+rVV10 single point with band energies (13 atoms, 24 k-points, bands at 10 k-points): 14 s on 4 vCPUs (Intel Xeon).", "r²SCAN+rVV10+SOC single point with band energies, 2 runs (13 atoms, 15 k-points): 17 s (bands at 10 k-points) and 35 s (with a search for the band edges over many further k-points) on 16 vCPUs.", "Together these used 30 vCPU-minutes."]}}